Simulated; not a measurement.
{"subject": "A step of wet etching: the Si–C bond of Si(CH₂SiH₃)₂F–CH₂SiH₃, attacked in water by OH⁻, with 3 further water molecules", "context": "The cluster is a free molecule that stands for one site of SiC or SiCO, with no lattice to hold it. The etchant is met in TMAH, KOH and ammonia baths. Clusters and etchants are crossed systematically, so this needn't be a workable etch, and one step's rate isn't a film's etch rate.", "cluster_smiles": "F[Si:1](C[SiH3])(C[SiH3])[CH2:2][SiH3]", "etchant_smiles": "[OH-:3]", "numbered_atoms": "1 is the centre, 2 leaves it, and 3 or an atom like it attacks. Protons on N, O, S and halogens are free to move, so the names are of the starting forms.", "total_charge": -1, "method": {"search": "A learned potential (OrbMol-v2), with a correction for the solvent that we fitted to DFT, searched at random for the complexes, intermediates and saddles, with protons passing directly or by way of the other molecules. It kept only paths on which the named etchant breaks the named bond, though a water may bind the centre too, and which leave the cluster's other bonds whole. So an attack by another of the molecules, on another bond or on a capping group may be faster. Most of that search ran on a quicker network that we taught to copy the potential, which then refined the lowest. All structures are closed shells, so no path by way of radicals, or of the solid's own electrons and holes, was searched.", "structures_and_vibrations": "B3LYP-D4 in PySCF, in a C-PCM continuum of water with SMD's radii (but at least 2 Å for metals), then converged the lowest candidates, followed each saddle downhill to both its ends by relaxations in short steps, and gave the vibrations, by differences of its forces. Its basis is def2-SVP on H to F, and def2-TZVP on heavier atoms without the main groups' f functions, with diffuse functions on N, chalcogens and halogens. Every structure, vibration and energy here is from DFT or beyond. ", "energies": "Final energies are single points by PySCF, in the def2-TZVPD basis with density fitting, in SMD's continuum of water at 25 °C, with SMD18's radii for Br and I and at least 2 Å for each metal. Elements past Kr have def2's scalar-relativistic core potentials, and there is no other relativity, no spin–orbit coupling and no counterpoise correction. The second continuum is C-PCM, with 1.2 times the van der Waals radii (1.32 Å for H, and at least 2.4 Å for metals) and no surface tensions. The values in a vacuum are on the same structures. There most ions with two or more negative charges don't bind their last electrons, which only the basis holds in. CCSD(T) is a composite estimate of its basis limit in a vacuum, with ωB97M-V's solvation energy added: Hartree–Fock in quadruple zeta, MP2's correlation extrapolated from triple and quadruple zeta (both by PySCF), and Psi4's DLPNO-CCSD(T) less its local MP2 in triple zeta, with its normal cut-offs, but for a tight one on pairs and looser ones on triples. The bases are jun-cc-pV(n+d)Z for H, B to F and Al to Cl, cc-pwCVnZ for the d block, and aug-cc-pwCVnZ less its highest diffuse shell for the heavier p block, with core potentials from Cu on. The d block's outer cores and the heavier p block's d shells are correlated, and other cores are frozen. On 14 small reactions of ours, the local approximation was 0.014 eV (0.6% of their mean size) from canonical CCSD(T) on average, and at most 0.04 eV (3%), and bound every complex a little too weakly.", "charges_and_bond_orders": "Charges, Wiberg's bond orders (both in intrinsic atomic orbitals) and frontier levels are ωB97M-V's in SMD. Atoms are numbered by their lines in that point's own structure, and angles are in degrees.", "free_energies": "A free energy adds to each method's energy the zero-point and thermal terms of a rigid rotor and harmonic oscillator, with Grimme's free-rotor entropy for soft modes, at 1 mol/L. Each state is the lowest arrangement that was found for it, with no symmetry number or entropy of conformers, so values are for one bond. Changes of conformer and of hydrogen bonds, the moves of protons away from an intermediate's centre or within the reactants' and products' complexes, and a metal's uptake of water are all taken to be fast.", "barriers_and_rates": "The barrier is the largest rise in free energy along the path, from the separate reactants, their complex, or any intermediate that is reached before that rise's top. B3LYP-D4, with estimated thermal terms, judges which minima off the path are so reached. But where such a minimum seemed deep enough to raise the barrier, and its way in lay within about 30 kJ/mol of that top, ωB97M-V at 25 °C settles it for all methods. Every method's barrier is along the path that is lowest by ωB97M-V, which needn't be its own lowest. Rates are Eyring's, with no tunnelling or recrossing. The continuum is that of pure water at 25 °C at every temperature, which is a rough stand-in for a hot or concentrated bath, and its own entropy is counted in the energy. Bringing molecules together costs a gas's entropy here, so a barrier from the separate reactants probably grows too fast with temperature, by roughly 15 kJ/mol in 100 K, and these rates give no reliable activation energy."}, "known_errors": "These calculations missed their check against measurements, in every method. On 31 measured rates of molecules in water, ωB97M-V's barriers are 13 kJ/mol (17%) off on average, which is over a hundredfold in rate. It orders 49 of 53 clearly different pairs of molecules' rates rightly, but its differences are about as far off as the measured ones are large. Against 19 etch rates of Si, Ge and their compounds, each taken as one site's barrier, it's 27 kJ/mol (30%) off, and orders only 16 of 21 clear pairs rightly, so it doesn't predict selectivities. Its 22 activation energies are 30 kJ/mol (51%) too low on average. No molecule tested an oxidation, fluoride's attack on Si, or any bond of Si or Ge but Si–O, and nothing tested HfO₂, ZrO₂, a low-k film or any III–V compound but AlN. Water's own path also runs in such a bath, so a barrier above water's doesn't mean that this etchant slows the step. In our own tests, three new searches in place of the one, with an earlier and less thorough way of following them up, moved 102 barriers by 4 kJ/mol (6%) on average, 13 of them by over 10, and by at most 26. Converging and vibrating the structures again in a triple-zeta basis on every atom moved 21 smaller cases' barriers by 1.2 kJ/mol (1.4%) on average, and by at most 4. The forces leave out the grid's response. Adding it, on a finer grid, moved 34 structures' free energies by 0.3 kJ/mol on average (0.4% of a typical barrier), and by at most 3.", "separate_reactants": {"about": "The zero of every level is the cluster alone at 1 mol/L, and the etchant together with its waters at 1 mol/L, each in the continuum.", "cluster": {"centre": "Si2", "centre's_charge": 1.64, "centre's_neighbours": [{"atoms": "Si2–C7", "group": "CH₂(Si), which leaves", "length_ang": 1.859, "bond_order": 0.81, "charge": -1.11}, {"atoms": "Si2–F1", "group": "F", "length_ang": 1.647, "bond_order": 0.61, "charge": -0.59, "hydrogen_bonds_accepted": 0, "angle_from_the_leaving_atom": 106}, {"atoms": "Si2–C3", "group": "CH₂(Si)", "length_ang": 1.858, "bond_order": 0.82, "charge": -1.11, "angle_from_the_leaving_atom": 112}, {"atoms": "Si2–C5", "group": "CH₂(Si)", "length_ang": 1.857, "bond_order": 0.82, "charge": -1.1, "angle_from_the_leaving_atom": 113}], "highest_filled_eV": -10.374, "lowest_empty_eV": 1.024}, "etchant_with_its_waters": {"molecules": "OH⁻ + 3 H₂O", "highest_filled_eV": -9.85}}, "mechanism": "associative: the centre takes a new group, and the bond breaks afterwards", "lowest_path_found": [{"point": "the reactants' complex", "molecules": "Si₄C₃H₁₅F + OH⁻ + 3 H₂O", "free_energy_at_25_C_kJ_per_mol": {"ωB97M-V": 33.1, "PBE0-D3(BJ)": 34.7, "r²SCAN-D4": 31.3, "LC-ωPBE-D3(BJ)": 35.3, "ωB97M-V in C-PCM": 44.3}, "energy_without_thermal_terms_by_ωB97M-V_kJ_per_mol": -29.9, "centre": "Si2", "centre's_charge": 1.62, "centre's_neighbours": [{"atoms": "Si2–C7", "group": "CH₂(Si), which leaves", "length_ang": 1.856, "bond_order": 0.83, "charge": -1.1}, {"atoms": "Si2–F1", "group": "F", "length_ang": 1.654, "bond_order": 0.6, "charge": -0.57, "hydrogen_bonds_accepted": 0, "angle_from_the_leaving_atom": 106}, {"atoms": "Si2–C3", "group": "CH₂(Si)", "length_ang": 1.856, "bond_order": 0.83, "charge": -1.1, "angle_from_the_leaving_atom": 113}, {"atoms": "Si2–C5", "group": "CH₂(Si)", "length_ang": 1.857, "bond_order": 0.83, "charge": -1.1, "angle_from_the_leaving_atom": 113}]}, {"point": "saddle 1", "what": "Between the two ends of its descents, Si2–O9 forms.", "unstable_mode_per_cm": "95i", "that_mode_mostly_changes": ["Si2–O9"], "free_energy_at_25_C_kJ_per_mol": {"ωB97M-V": 48.7, "PBE0-D3(BJ)": 53.9, "r²SCAN-D4": 46.8, "LC-ωPBE-D3(BJ)": 56.2, "ωB97M-V in C-PCM": 49.6}, "energy_without_thermal_terms_by_ωB97M-V_kJ_per_mol": -20.2, "centre": "Si2", "centre's_charge": 1.61, "centre's_neighbours": [{"atoms": "Si2–C7", "group": "CH₂(Si), which leaves", "length_ang": 1.869, "bond_order": 0.82, "charge": -1.09}, {"atoms": "Si2–F1", "group": "F", "length_ang": 1.675, "bond_order": 0.56, "charge": -0.62, "hydrogen_bonds_accepted": 0, "angle_from_the_leaving_atom": 100}, {"atoms": "Si2–C3", "group": "CH₂(Si)", "length_ang": 1.868, "bond_order": 0.82, "charge": -1.08, "angle_from_the_leaving_atom": 117}, {"atoms": "Si2–C5", "group": "CH₂(Si)", "length_ang": 1.865, "bond_order": 0.82, "charge": -1.09, "angle_from_the_leaving_atom": 117}, {"atoms": "Si2–O9", "group": "OH", "length_ang": 2.835, "bond_order": 0.09, "charge": -0.94, "hydrogen_bonds_accepted": 2, "angle_from_the_leaving_atom": 80}]}, {"point": "intermediate 1", "what": "an adduct", "molecules": "Si₄C₃H₁₆OF⁻ + 3 H₂O", "free_energy_at_25_C_kJ_per_mol": {"ωB97M-V": 12.3, "PBE0-D3(BJ)": 23.9, "r²SCAN-D4": 19.7, "LC-ωPBE-D3(BJ)": 19.5, "ωB97M-V in C-PCM": 17.1}, "energy_without_thermal_terms_by_ωB97M-V_kJ_per_mol": -58.7, "centre": "Si2", "centre's_charge": 1.54, "centre's_neighbours": [{"atoms": "Si2–C7", "group": "CH₂(Si), which leaves", "length_ang": 1.895, "bond_order": 0.79, "charge": -1.06}, {"atoms": "Si2–F1", "group": "F", "length_ang": 1.868, "bond_order": 0.36, "charge": -0.66, "hydrogen_bonds_accepted": 1, "angle_from_the_leaving_atom": 88}, {"atoms": "Si2–C3", "group": "CH₂(Si)", "length_ang": 1.899, "bond_order": 0.79, "charge": -1.07, "angle_from_the_leaving_atom": 120}, {"atoms": "Si2–C5", "group": "CH₂(Si)", "length_ang": 1.9, "bond_order": 0.79, "charge": -1.07, "angle_from_the_leaving_atom": 121}, {"atoms": "Si2–O9", "group": "OH", "length_ang": 1.843, "bond_order": 0.48, "charge": -0.86, "hydrogen_bonds_accepted": 2, "angle_from_the_leaving_atom": 90}]}, {"point": "saddle 2", "what": "Between the two ends of its descents, Si2–C7 breaks and H33 moves from O12 to C7.", "unstable_mode_per_cm": "283i", "that_mode_mostly_changes": ["C7–H33", "Si2–C7"], "free_energy_at_25_C_kJ_per_mol": {"ωB97M-V": 102.5, "PBE0-D3(BJ)": 108.6, "r²SCAN-D4": 102.4, "LC-ωPBE-D3(BJ)": 119.8, "ωB97M-V in C-PCM": 94.7}, "energy_without_thermal_terms_by_ωB97M-V_kJ_per_mol": 35.9, "centre": "Si2", "centre's_charge": 1.71, "centre's_neighbours": [{"atoms": "Si2–C7", "group": "CH₂(Si), which leaves", "length_ang": 2.711, "bond_order": 0.18, "charge": -1.2}, {"atoms": "Si2–F1", "group": "F", "length_ang": 1.675, "bond_order": 0.55, "charge": -0.62, "hydrogen_bonds_accepted": 0, "angle_from_the_leaving_atom": 169}, {"atoms": "Si2–C3", "group": "CH₂(Si)", "length_ang": 1.865, "bond_order": 0.79, "charge": -1.1, "angle_from_the_leaving_atom": 85}, {"atoms": "Si2–C5", "group": "CH₂(Si)", "length_ang": 1.865, "bond_order": 0.8, "charge": -1.1, "angle_from_the_leaving_atom": 87}, {"atoms": "Si2–O12", "group": "OH", "length_ang": 1.679, "bond_order": 0.69, "charge": -0.87, "hydrogen_bonds_accepted": 2, "angle_from_the_leaving_atom": 73}], "other_changing_bonds": [{"atoms": "C7–H33", "length_ang": 1.859, "bond_order": 0.13}]}, {"point": "the products' complex", "molecules": "Si₃C₂H₁₀OF⁻ + SiCH₆ + 3 H₂O", "free_energy_at_25_C_kJ_per_mol": {"ωB97M-V": -89.6, "PBE0-D3(BJ)": -81.1, "r²SCAN-D4": -92.1, "LC-ωPBE-D3(BJ)": -79.7, "ωB97M-V in C-PCM": -91.0}, "energy_without_thermal_terms_by_ωB97M-V_kJ_per_mol": -156.3, "centre": "Si2", "centre's_charge": 1.74, "centre's_neighbours": [{"atoms": "Si2–C7", "group": "CH₃(Si), which leaves", "length_ang": 4.395, "bond_order": 0, "charge": -0.88}, {"atoms": "Si2–F1", "group": "F", "length_ang": 1.659, "bond_order": 0.57, "charge": -0.61, "hydrogen_bonds_accepted": 0}, {"atoms": "Si2–C3", "group": "CH₂(Si)", "length_ang": 1.871, "bond_order": 0.75, "charge": -1.13}, {"atoms": "Si2–C5", "group": "CH₂(Si)", "length_ang": 1.872, "bond_order": 0.74, "charge": -1.12}, {"atoms": "Si2–O9", "group": "O", "length_ang": 1.59, "bond_order": 1.0, "charge": -1.06, "hydrogen_bonds_accepted": 2}]}], "barrier": {"at_25_C_kJ_per_mol": {"ωB97M-V": 102.5, "PBE0-D3(BJ)": 108.6, "r²SCAN-D4": 102.4, "LC-ωPBE-D3(BJ)": 119.8, "ωB97M-V in C-PCM": 94.7}, "range_over_the_methods_kJ_per_mol": 25.1, "that_range_as_percent_of_ωB97M-V's_barrier": 24, "by_ωB97M-V_it_runs": "from the separate reactants to saddle 2", "its_parts_by_ωB97M-V_kJ_per_mol": {"energy_in_a_vacuum": -55.8, "the_continuum": 91.7, "zero_point_energy": 9.8, "thermal_enthalpy": -1.7, "minus_T_times_entropy": 58.6}, "the_same_rise_by_the_structures'_B3LYP-D4_kJ_per_mol": 125.5}, "rates": [{"celsius": 25, "barrier_by_ωB97M-V_kJ_per_mol": 102.5, "log10_of_the_rate_per_second_with_1_mol_per_L_of_etchant": {"ωB97M-V": -5.2, "PBE0-D3(BJ)": -6.2, "r²SCAN-D4": -5.1, "LC-ωPBE-D3(BJ)": -8.2, "ωB97M-V in C-PCM": -3.8}, "log10_of_the_dilute_rate_constant_from_the_separate_reactants_by_ωB97M-V_L_per_mol_s": -5.2}, {"celsius": 80, "barrier_by_ωB97M-V_kJ_per_mol": 113.1, "log10_of_the_rate_per_second_with_1_mol_per_L_of_etchant": {"ωB97M-V": -3.9, "PBE0-D3(BJ)": -4.8, "r²SCAN-D4": -3.9, "LC-ωPBE-D3(BJ)": -6.4, "ωB97M-V in C-PCM": -2.7}}], "net_reaction": {"about": "That bond's reaction with the neutral reagent, between separate molecules in the continuum with no explicit water, each at 1 mol/L but for water, which is pure. Against eight measured equilibria, ωB97M-V's net reactions are 28 kJ/mol (109%) too favourable for the four in which HF replaces a borate's OH, and 6 (47%) off on average for the rest.", "smiles": "F[Si](C[SiH3])(C[SiH3])C[SiH3] + O >> C[SiH3] + O[Si](F)(C[SiH3])C[SiH3]", "free_energy_at_25_C_kJ_per_mol": {"ωB97M-V": -97.0, "PBE0-D3(BJ)": -89.0, "r²SCAN-D4": -101.2, "LC-ωPBE-D3(BJ)": -87.9, "CCSD(T)": -96.1, "ωB97M-V in C-PCM": -104.1}, "energy_without_thermal_terms_by_ωB97M-V_kJ_per_mol": -81.1}, "starts_in_the_search": 7726, "series": ["SiF–CH₂SiH₃, with F or CH₂SiH₃ on the centre, in which what changes is the number of CH₂SiH₃ groups on the centre", "Si(CH₂SiH₃)₂F–CH₂SiH₃ with each etchant"], "structures_ang": {"the separate cluster": ["F 1.048 1.313 -1.482", "Si 0.107 0.402 -0.483", "C -1.182 1.544 0.215", "Si -0.595 3.131 1.016", "C -0.642 -0.932 -1.536", "Si -1.724 -2.186 -0.661", "C 1.240 -0.271 0.827", "Si 2.597 -1.440 0.284", "H -1.891 1.805 -0.592", "H -1.756 0.974 0.968", "H -1.744 3.900 1.565", "H 0.107 3.996 0.033", "H 0.343 2.848 2.134", "H 0.167 -1.483 -2.047", "H -1.252 -0.450 -2.322", "H -2.887 -1.521 -0.017", "H -0.960 -2.898 0.396", "H -2.241 -3.198 -1.619", "H 1.707 0.579 1.356", "H 0.615 -0.798 1.572", "H 3.482 -0.796 -0.722", "H 2.025 -2.668 -0.327", "H 3.437 -1.850 1.440"], "the reactants' complex": ["F -0.828 -0.483 -1.367", "Si -0.611 0.418 0.003", "C 0.997 1.317 -0.225", "Si 1.072 2.638 -1.551", "C -2.064 1.570 0.107", "Si -2.103 2.728 1.581", "C -0.557 -0.792 1.409", "Si -2.120 -1.749 1.791", "O 2.448 -2.419 -1.044", "O 3.161 -1.396 1.246", "O 0.025 -3.422 -1.064", "O 1.685 -0.901 -3.044", "H 1.254 1.791 0.740", "H 1.780 0.567 -0.427", "H 2.470 3.094 -1.766", "H 0.545 2.138 -2.847", "H 0.258 3.816 -1.155", "H -2.098 2.187 -0.808", "H -2.994 0.974 0.124", "H -3.303 3.603 1.531", "H -2.139 1.960 2.852", "H -0.896 3.595 1.601", "H 0.258 -1.510 1.209", "H -0.270 -0.234 2.319", "H -3.172 -0.840 2.315", "H -2.658 -2.415 0.576", "H -1.864 -2.796 2.815", "H 3.095 -3.075 -1.340", "H 2.883 -1.794 0.350", "H 2.494 -0.720 1.432", "H -0.517 -2.641 -1.252", "H 0.974 -3.061 -1.046", "H 0.784 -0.661 -2.783", "H 2.010 -1.486 -2.281"], "saddle 1": ["F 2.864 0.596 -0.183", "Si 1.303 0.009 -0.027", "C 1.282 -0.464 1.780", "Si 1.730 -2.230 2.187", "C 0.313 1.519 -0.496", "Si 0.309 2.929 0.729", "C 1.357 -1.381 -1.273", "Si 1.242 -0.885 -3.071", "O -1.333 -1.000 0.237", "O -3.579 1.745 -0.171", "O -2.447 0.416 2.017", "O -2.696 -0.362 -1.810", "H 1.998 0.198 2.301", "H 0.285 -0.266 2.200", "H 0.740 -3.182 1.619", "H 3.068 -2.587 1.643", "H 1.772 -2.447 3.658", "H 0.733 1.910 -1.440", "H -0.729 1.234 -0.694", "H -0.279 2.524 2.033", "H -0.484 4.079 0.216", "H 1.689 3.417 0.996", "H 0.557 -2.107 -1.069", "H 2.322 -1.903 -1.136", "H -0.086 -0.298 -3.386", "H 1.438 -2.058 -3.965", "H 2.275 0.126 -3.421", "H -1.243 -1.938 0.447", "H -3.303 1.079 -0.842", "H -3.217 1.372 0.667", "H -1.960 -0.202 1.330", "H -1.745 0.945 2.424", "H -2.059 -0.105 -2.492", "H -2.118 -0.683 -1.007"], "intermediate 1": ["F -1.564 -0.218 -1.302", "Si -0.311 0.213 0.014", "C -1.743 0.322 1.256", "Si -2.452 2.032 1.453", "C 0.129 1.743 -1.021", "Si 1.359 1.436 -2.384", "C 0.520 -1.457 -0.320", "Si -0.383 -2.938 0.356", "O 0.957 0.603 1.294", "O 1.154 -0.990 3.461", "O 3.606 0.342 0.897", "O -1.354 -1.646 -3.514", "H -1.400 -0.006 2.251", "H -2.570 -0.339 0.950", "H -1.405 3.010 1.863", "H -3.052 2.531 0.187", "H -3.521 2.082 2.491", "H -0.780 2.142 -1.502", "H 0.545 2.540 -0.382", "H 2.651 0.912 -1.863", "H 1.677 2.684 -3.135", "H 0.856 0.450 -3.378", "H 1.543 -1.477 0.086", "H 0.594 -1.613 -1.410", "H 0.334 -4.207 0.043", "H -1.757 -3.067 -0.197", "H -0.513 -2.879 1.839", "H 0.849 1.489 1.669", "H 0.537 -1.722 3.314", "H 1.056 -0.420 2.650", "H 2.620 0.435 1.000", "H 3.759 0.473 -0.050", "H -1.409 -1.112 -2.683", "H -0.531 -1.349 -3.930"], "saddle 2": ["F 0.560 -0.717 1.971", "Si 0.622 0.046 0.481", "C 2.109 -0.829 -0.227", "Si 1.764 -2.502 -0.985", "C 0.791 1.821 1.026", "Si 2.528 2.508 1.048", "C 0.303 1.016 -2.030", "Si -1.003 2.173 -2.544", "O -3.625 -2.107 2.497", "O -2.005 -2.893 0.430", "O -3.071 0.491 1.495", "O -0.899 -0.445 -0.035", "H 2.600 -0.208 -0.992", "H 2.833 -0.982 0.594", "H 0.880 -2.395 -2.173", "H 3.027 -3.159 -1.418", "H 1.102 -3.407 -0.006", "H 0.178 2.475 0.387", "H 0.391 1.896 2.053", "H 3.121 2.531 -0.314", "H 3.417 1.691 1.917", "H 2.544 3.901 1.571", "H 1.234 1.563 -1.805", "H 0.530 0.260 -2.805", "H -2.282 1.462 -2.871", "H -0.796 3.079 -3.734", "H -1.348 3.132 -1.445", "H -3.019 -2.482 1.810", "H -1.275 -3.499 0.632", "H -1.567 -2.031 0.220", "H -3.336 -0.351 1.924", "H -2.312 0.227 0.931", "H -0.817 0.004 -0.945", "H -3.177 -2.270 3.341"], "the products' complex": ["F -2.076 -2.633 -1.133", "Si -1.152 -1.487 -0.369", "C -1.410 -1.844 1.449", "Si -0.656 -0.659 2.683", "C -1.948 0.135 -0.859", "Si -3.727 0.441 -0.382", "C 1.797 1.656 0.490", "Si 0.926 3.052 -0.390", "O 0.357 -1.622 -0.851", "O 1.423 -0.220 -2.768", "O 2.522 -2.149 0.488", "O 3.898 -0.794 -1.562", "H -2.496 -1.886 1.648", "H -1.010 -2.852 1.664", "H -1.130 -0.952 4.063", "H 0.827 -0.757 2.689", "H -1.016 0.751 2.376", "H -1.858 0.241 -1.956", "H -1.345 0.947 -0.417", "H -3.894 0.428 1.096", "H -4.202 1.763 -0.873", "H -4.630 -0.598 -0.947", "H 1.847 1.846 1.573", "H 2.823 1.538 0.107", "H -0.436 3.276 0.164", "H 1.681 4.328 -0.269", "H 0.777 2.750 -1.841", "H 1.263 0.709 0.327", "H 0.953 -0.736 -2.033", "H 1.148 0.701 -2.649", "H 1.643 -1.958 0.022", "H 2.485 -1.633 1.307", "H 3.094 -0.515 -2.057", "H 3.522 -1.269 -0.787"]}, "run_times": ["search by a learned potential (OrbMol-v2) plus a model of solvation (34 atoms): 1,242 s on 32 vCPUs (AMD EPYC).", "convergence of saddles, with the descents to their ends, by B3LYP-D4 in C-PCM water, in PySCF, 2 runs (34 atoms): 1,008 to 1,049 s each on 16 vCPUs (AMD EPYC).", "relaxation of the lowest candidates by B3LYP-D4 in C-PCM water, in PySCF, 4 runs (34 atoms): 79 to 741 s each on 16 vCPUs (AMD EPYC).", "vibrations by B3LYP-D4 in C-PCM water, in PySCF, 5 runs (34 atoms): 799 to 1,195 s each on 32 vCPUs (AMD EPYC, Intel Xeon).", "search by a learned potential (OrbMol-v2) plus a model of solvation, 3 runs (11 to 23 atoms): 70 to 298 s each on 16 vCPUs (AMD EPYC).", "relaxation of the lowest candidates by B3LYP-D4 in C-PCM water, in PySCF, 2 runs (18 to 23 atoms): 189 to 201 s each on 8 vCPUs (AMD EPYC, Intel Xeon).", "vibrations by B3LYP-D4 in C-PCM water, in PySCF, 2 runs (18 to 23 atoms): 247 to 598 s each on 16 vCPUs (AMD EPYC).", "relaxation of the lowest candidates by B3LYP-D4 in C-PCM water, in PySCF, 3 runs (3 to 11 atoms): 17 to 108 s each on 4 vCPUs (AMD EPYC, Intel Xeon).", "vibrations by B3LYP-D4 in C-PCM water, in PySCF, 3 runs (3 to 11 atoms): 7 to 101 s each on 4 vCPUs (AMD EPYC, Intel Xeon).", "search by a learned potential (OrbMol-v2) plus a model of solvation, 2 runs (3 to 8 atoms): 10 to 21 s each on 4 vCPUs (AMD EPYC, Intel Xeon).", "def2-TZVPD single points in PySCF, in four functionals in SMD water, and in ωB97M-V also in C-PCM and a vacuum, 5 runs (34 atoms): 690 to 863 s each on 8 vCPUs (AMD EPYC, Intel Xeon).", "def2-TZVPD single points in PySCF, in four functionals in SMD water, and in ωB97M-V also in C-PCM and a vacuum, 5 runs (3 to 23 atoms): 18 to 514 s each on 4 vCPUs (AMD EPYC)."]}